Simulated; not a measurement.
{"formula": "Co3Ga", "space_group": "P6_3/mmc", "property": "magnetic ground state among collinear orders", "method": {"name": "r²SCAN", "program": "dft", "known_error": "On metals of V to Ni other than oxides and halides in our tests, it told rightly whether a magnet has a net moment or is an antiferromagnet in 82 of 96, made strong magnets' net moments 14% too large on average, and gave moments to 13 of 22 that have no magnetic order. Its competing phases and elements may have used any of our builds. Put on one zero, their energies agreed within 0.13 meV per atom in nine of ten, but about one magnetic run in fifty ended in another state."}, "notes": ["The moments are spins alone, and a site's is that within a sphere whose radius is about 0.4 of its atom's shortest bond.", "Moments that are too large can reverse the polarisation's sign, as they do in iron.", "r²SCAN puts the magnetic metals Cr, Fe and Co too low in energy beside many of their compounds, so one that has been made can seem unstable, most of all where that element is among its competing phases.", "In our tests r²SCAN made most magnetic metals' net moments too large, a few by over half. A weak moment can be several times too large, and even a large one may not be real."], "caution": "Some of these results are doubtful; see the notes after them.", "values": {"magnetic_order": "ferromagnetic", "kind_of_order_is_decided_in_this_method": true, "net_moment_μB_per_formula_unit": 4.98, "magnetisation_T": 1.27, "site_moments_μB": {"Co": 1.77, "Ga": -0.08}, "spin_polarisation_at_fermi_level_percent": -73, "list_of_orders": [{"order": "parallel spins", "energy_meV_per_magnetic_atom": 0}, {"order": "spins opposed in none of the Co–Co pairs at 2.50 Å, 2/9 at 2.53 Å and none at 3.56 Å", "energy_meV_per_magnetic_atom": 62}, {"order": "spins opposed in none of the Co–Co pairs at 2.50 Å, 1/3 at 2.53 Å and half at 3.56 Å", "energy_meV_per_magnetic_atom": 67}, {"order": "spins opposed in 2/3 of the Co–Co pairs at 2.50 Å, 2/9 at 2.53 Å and all at 3.56 Å", "energy_meV_per_magnetic_atom": 81}]}, "structure": {"cell": {"a": 5.035, "c": 4.147}, "sites": [["Co", "6h", 0.8343, 0.6686, 0.25], ["Ga", "2c", "1/3", "2/3", 0.25]], "relaxed_in": "r²SCAN", "starting_structure": "a calculated one from the Materials Project"}, "ground_state": {"method": "r²SCAN", "program": "dft", "energy_above_hull_meV_per_atom": 82}, "notes_on_the_results": {"notes": ["By their coarse meshes of k-points, the list's energies can be several meV off.", "The polarisation is averaged over about 0.1 eV, and is negative since it favours the minority spin.", "The search of magnetic orders also led to another form, with space group Cmcm and 11.41 Å³ per atom, which is 3 meV per atom lower. That form is ferromagnetic, with moments of up to 1.79 μB within atomic spheres.", "Another structure of this formula, one built by analogy with a form of Fe₃Ga, in space group Fm-3m, lies 71 meV per atom below the crystal.", "This is the lowest state, but for one that is told of below, found from 11 collinear starts. The list's distances and energies, per Co, are from rougher runs with fewer k-points, on the structure relaxed from parallel spins. With the two compared states relaxed and with the full k-points, the best other state lies 23 meV per Co higher. The list leaves out further states, from +117 up.", "The best other state, which lay at +62 meV per Co in the rougher runs, has relaxed into a structure that differs from the ground state's by a strain of up to 2.4% and shifts of up to 0.17 Å. A start with parallel spins that is relaxed from there ends in another form, 3 meV per atom below the one whose results are given here. So the difference between the orders holds a change of structure, and isn't only a coupling of the spins."]}}